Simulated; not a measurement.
{"formula": "Hg2ZnTe3", "space_group": "Cc", "property": "spin–orbit splittings at the band edges", "method": {"name": "r²SCAN with spin–orbit coupling", "program": "dft", "known_error": "In our tests on 11 semiconductors with no atom heavier than tellurium, r²SCAN's split-off energies were typically 5% under the measured ones (in Carrier and Wei, arXiv:cond-mat/0403409), while its gaps are usually too narrow, and its spin splittings have had only one test against measurement (Sakano et al., arXiv:1205.3005)."}, "notes": ["The bands, and so the gap, were made self-consistent with spin–orbit coupling, with no atom moved.", "The remaining notes are on the crystal's structure and ground state.", "With spin–orbit coupling a gap in r²SCAN+rVV10 is usually too narrow, so it needn't be nearer the real one than the gap without."], "caution": "The crystal's structure or ground state is in some doubt; see the notes after the results.", "structure": {"cell": {"a": 7.79, "b": 13.539, "c": 7.785, "beta": 109.25}, "sites": [["Hg", "4a", 0, 0.0847, 0], ["Hg", "4a", 0.0037, 0.2551, 0.4996], ["Zn", "4a", 0.0009, 0.42, 0.9984], ["Te", "4a", 0.1163, 0.4261, 0.3588], ["Te", "4a", 0.1212, 0.2603, 0.8824], ["Te", "4a", 0.1428, 0.0846, 0.3833]], "relaxed_in": "r²SCAN+rVV10", "starting_structure": "a calculated one from the Alexandria database"}, "values": {"r²SCAN_gap_without_the_coupling_eV": 0.23, "r²SCAN_gap_with_the_coupling_eV": 0.0}, "ground_state": {"method": "r²SCAN+rVV10", "program": "dft", "energy_above_hull_meV_per_atom": 5, "magnetic_order": "none"}, "notes_on_the_results": {"notes": ["With the coupling any gap is under 0.05 eV in this functional, so there are no band edges to tell of.", "HSE06 with the coupling keeps a gap, of 0.36 eV.", "The remaining notes are on the crystal's structure and ground state.", "In r²SCAN+rVV10, a gap as narrow as this crystal's is often half the real one, or less."]}, "run_times": {"this_property": ["r²SCAN single point, 2 runs (12 atoms): 32 s (3×3×3 k-mesh) and 72 s (108 k-points) on 4 vCPUs (Intel Xeon).", "r²SCAN single point with band energies, 3 runs (12 atoms, 4×4×4 k-mesh): from 23 s (bands at 5 k-points) to 75 s (bands at 94 k-points) on 4 vCPUs, summing to 2.3 min.", "r²SCAN+SOC single point with band energies (12 atoms, 36 k-points, with a search for the band edges over many further k-points): 88 s on 16 vCPUs (AMD EPYC).", "Together these used 40 vCPU-minutes."]}}